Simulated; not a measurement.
{"property": "core-level binding energies and their shifts (XPS)", "surface": "bare Rh(111)", "species": "What this step leaves on the surface.", "step": "Dissociative adsorption, on bare Rh(111): RuCp₂ dissociates at its bond to Cp", "equation": "RuCp₂ → Ru(C₅H₅)* + C₅H₅*", "notation": "A star marks what is bound to the surface. Cp is cyclopentadienyl.", "molecules": ["RuCp₂, bis(cyclopentadienyl)ruthenium"], "structure_from": "r²SCAN+rVV10 in our DFT code relaxed it, after a search with a learned potential. In that functional the step's energy is -3.12 eV, where a negative one is downhill. That doesn't show that the step occurs, and the product may have lower forms.", "series": ["Core levels after a step on several surfaces: RuCp₂ dissociates at its bond to Cp, changing the surface", "Core levels after a step on bare Rh(111): M(C₅H₅)₂ dissociates at its bond to Cp, changing the central atom M"], "slab": "The slab was cut from the bulk crystal, with 4 atomic layers. The lowest 2 are held at the bulk's places. Here its cell has 64 Rh, Ru, 10 C and 10 H in all, on 0.99 nm², which makes 1.01 of the added species per nm².", "definition": "A binding energy is the energy that takes one electron out of that atom's core shell, with the other electrons relaxed and the nuclei held, as in the main line of an X-ray photoelectron spectrum (XPS). It counts from the Fermi level. For a shift from a gas, the clean face's work function is added. A shift is this line less the other, so that a positive one is a higher binding energy. Its initial-state part is the change in the depth of the shell's Kohn–Sham level without a hole, and its final-state part is the rest, which is negative where the hole is better screened. Satellites, multiplets and vibrations are left out.", "method": "Plane-wave PAW DFT in VASP 6.6.1, in r²SCAN, RPBE and PBEsol, all on that one structure, with a cutoff of 450 eV, real-space projectors, Gaussian smearing of 0.15 eV, a Γ-centred 3×3 mesh, and the Coulomb kernel cut off across the vacuum. The PAW files are Rh, Ru, C and H. Each energy is the difference of two self-consistent total energies, with and without the hole (ΔSCF). The hole is spherical and has no spin, and the rest of the core is frozen. The runs have no spin. The electron goes to the Fermi level. Our own classical correction, for a charge and its mirror image with the calculated dipole, takes out the repulsion of the hole's periodic images. Charges are Bader's, from critic2, and count the hole's own. They're only a rough guide to a shift, since a hole makes its atom's basin swell, and the border between two atoms of one element moves easily. So a species' gain of Bader electrons overstates what the hole draws from the slab, most of all where its atom is bonded to the surface. A bond here is a distance within about 0.4 Å of the sum of two covalent radii.", "scale": "The calculation gives only differences, so each functional is made to match one measured line of each element, which no shift depends on: Ru 3d5/2 at 280 eV from the Fermi level in ruthenium (as given by the X-Ray Data Booklet); C 1s at 290.84 eV in CH4 gas (as given by Wang and Chong, 2025); Rh 3d5/2 at 307.2 eV from the Fermi level in rhodium (as given by the X-Ray Data Booklet).", "known_errors": "Our lab check was on faces of metals, clean and with atoms or small molecules. r²SCAN missed 19 measured shifts of the substrate's own top atoms by 0.07 eV on average, or 20% of their mean size (RPBE by 0.06 eV and PBEsol by 0.06 eV), and by 0.1 at most, and had the right sign in 15 of the 15 of 0.2 eV or more. It missed 34 binding energies by 0.20 eV on average, or 0.05% (RPBE by 0.26 eV and PBEsol by 0.27 eV), and by 0.7 at most. In a change of those from one species or surface to another it missed by 0.29 eV, or 23% of the changes' mean size. That met our own marks. It had no case like this one, with such a species on this sort of substrate, so these values' errors may be larger. A transition metal's own line in a compound is less sure: r²SCAN missed 6 measured shifts of Ti, Cr, Fe and Co between gases by 0.45 eV on average, or 18% (HSE06 by 0.30 eV). The scale of Ru is set in a metallic crystal, and carries over to other materials less well. On such scales r²SCAN's binding energies of gases were off from measurements by -0.1 to +0.1 eV for Sn, -1.2 to -0.3 eV for Ti, -1.1 to -0.3 eV for Cr, +0.3 to +0.4 eV for Fe and +0.2 to +0.9 eV for Co (at most 0.3%), and no other element was tested. A distance between such a line and another element's has that error too, and shifts between like compounds should be surer. On the molecules by which we chose the PAW files, r²SCAN's shifts differed on average from those of all-electron PySCF, whose whole core relaxes, by 0.34 eV for Ru (5%; 3 molecules; 0.07 eV in the final-state part alone) and 0.05 eV for C (1%; 10 molecules; 0.03 eV in the final-state part alone). No all-electron calculation has tested the frozen core of Rh. In tests on Al, Cu or Ru, a line moved by 0.02 eV on average and 0.07 at most with the holes twice as far apart, at the same coverage (6 holes, in PBEsol); by 0.01 eV on average and 0.02 at most with a finer k-mesh (6 holes, in PBEsol); by 0.04 eV on average and 0.14 at most with a cutoff of 600 eV and exact projectors (6 holes, in r²SCAN). At the top of a tall species the holes' distance moved one by 0.11 eV. No thicker slab of a metal was tested. No shift of a surface species from a free molecule was checked against measurements, and such a one also has the error of the face's vacuum level. The lines are for this coverage, and include the field of the species in the other cells. In three PBEsol tests outside metals, a quarter of the coverage moved a line by 0.14 to 0.37 eV, or 14 to 27% of the species' change to the vacuum level. A line also depends on its structure: bonds 0.02 Å shorter moved one molecule's Hf 4f by 0.22 eV.", "substrate": {"about": "Its own lines are of a hole in a supercell of 64 atoms of the bulk crystal, at the slab's calculated lattice. The scales' crystals have lattices of their own, so even a pure metal's line can differ a little from the one that sets its scale.", "binding_energy_eV": {"Rh 3d5/2": {"r²SCAN": 307.22, "RPBE": 307.22, "PBEsol": 307.22}}, "clean_face's_work_function_eV": {"r²SCAN": 5.14, "RPBE": 4.97, "PBEsol": 5.29}, "work_function_with_the_species_in_r²SCAN_eV": 3.87}, "lines": [{"line": "Ru 3d5/2", "atom": "Ru1", "which_is": "Ru in C5H5Ru, bonded to 5 C, and to 3 Rh of the surface", "atoms_like_it_with_itself": 1, "bond_lengths_ang": {"C": [2.23, 2.23, 2.23, 2.23, 2.24], "surface Rh": [2.44, 2.44, 2.46]}, "height_over_the_clean_face's_outermost_heavy_atom_ang": 1.8, "binding_energy_eV": {"r²SCAN": 279.67, "RPBE": 279.66, "PBEsol": 279.67}, "shifts": [{"from": "free RuCp2's Ru bonded to 10 C", "eV": {"r²SCAN": -0.97, "RPBE": -1.03, "PBEsol": -0.76}, "initial-state_part_in_r²SCAN_eV": 2.29, "final-state_part_in_r²SCAN_eV": -3.26}], "in_r²SCAN": {"bader_charge_without_and_with_the_hole_e": [0.37, 0.06], "species'_gain_of_bader_electrons_with_the_hole": 1.17, "correction_for_the_hole's_images_already_included_eV": 0.0}}, {"line": "C 1s", "atom": "C2", "which_is": "C in C5H5, bonded to H and 2 C, and to Rh of the surface", "atoms_like_it_with_itself": 5, "bond_lengths_ang": {"H": [1.08], "C": [1.43, 1.47], "surface Rh": [2.17]}, "height_over_the_clean_face's_outermost_heavy_atom_ang": 2.2, "binding_energy_eV": {"r²SCAN": 284.21, "RPBE": 284.23, "PBEsol": 284.31}, "shifts": [{"from": "free RuCp2's C bonded to H, 2 C and Ru", "eV": {"r²SCAN": -0.74, "RPBE": -0.82, "PBEsol": -0.62}, "initial-state_part_in_r²SCAN_eV": 1.75, "final-state_part_in_r²SCAN_eV": -2.49}], "in_r²SCAN": {"bader_charge_without_and_with_the_hole_e": [-0.09, -1.17], "species'_gain_of_bader_electrons_with_the_hole": 0.87, "range_of_the_like_atoms'_initial-state_shifts_from_this_one_eV": [-0.29, 0.03], "correction_for_the_hole's_images_already_included_eV": 0.0}}, {"line": "C 1s", "atom": "C3", "which_is": "C in C5H5Ru, bonded to H, 2 C and Ru", "atoms_like_it_with_itself": 5, "bond_lengths_ang": {"H": [1.08], "C": [1.43, 1.43], "Ru": [2.23]}, "height_over_the_clean_face's_outermost_heavy_atom_ang": 3.7, "binding_energy_eV": {"r²SCAN": 284.52, "RPBE": 284.51, "PBEsol": 284.58}, "shifts": [{"from": "free RuCp2's C bonded to H, 2 C and Ru", "eV": {"r²SCAN": -0.43, "RPBE": -0.54, "PBEsol": -0.35}, "initial-state_part_in_r²SCAN_eV": 1.77, "final-state_part_in_r²SCAN_eV": -2.2}], "in_r²SCAN": {"bader_charge_without_and_with_the_hole_e": [-0.12, -1.24], "species'_gain_of_bader_electrons_with_the_hole": 0.87, "correction_for_the_hole's_images_already_included_eV": -0.03}}, {"line": "Rh 3d5/2", "atom": "Rh4", "which_is": "surface Rh bonded to 9 Rh, and to 2 C of the species", "atoms_like_it_with_itself": 2, "bond_lengths_ang": {"Rh": "2.67 to 2.78", "species C": [2.16, 2.19]}, "height_over_the_clean_face's_outermost_heavy_atom_ang": 0.2, "binding_energy_eV": {"r²SCAN": 307.21, "RPBE": 307.19, "PBEsol": 307.16}, "shifts": [{"from": "the substrate's own line", "eV": {"r²SCAN": -0.01, "RPBE": -0.03, "PBEsol": -0.05}, "initial-state_part_in_r²SCAN_eV": -0.25, "final-state_part_in_r²SCAN_eV": 0.24}], "in_r²SCAN": {"bader_charge_without_and_with_the_hole_e": [0.07, -0.06], "correction_for_the_hole's_images_already_included_eV": 0.0}}, {"line": "Rh 3d5/2", "atom": "Rh5", "which_is": "surface Rh bonded to 9 Rh, and to Ru of the species", "atoms_like_it_with_itself": 3, "bond_lengths_ang": {"Rh": "2.59 to 2.89", "species Ru": [2.44]}, "height_over_the_clean_face's_outermost_heavy_atom_ang": 0.0, "binding_energy_eV": {"r²SCAN": 307.06, "RPBE": 307.05, "PBEsol": 307.05}, "shifts": [{"from": "the substrate's own line", "eV": {"r²SCAN": -0.16, "RPBE": -0.17, "PBEsol": -0.17}, "initial-state_part_in_r²SCAN_eV": -0.2, "final-state_part_in_r²SCAN_eV": 0.04}], "in_r²SCAN": {"bader_charge_without_and_with_the_hole_e": [-0.1, -0.21], "correction_for_the_hole's_images_already_included_eV": 0.0}}, {"line": "Rh 3d5/2", "atom": "Rh6", "which_is": "surface Rh bonded to 9 Rh, and to C of the species", "atoms_like_it_with_itself": 1, "bond_lengths_ang": {"Rh": "2.66 to 2.72", "species C": [2.11]}, "height_over_the_clean_face's_outermost_heavy_atom_ang": 0.1, "binding_energy_eV": {"r²SCAN": 307.02, "RPBE": 307.01, "PBEsol": 307.0}, "shifts": [{"from": "the substrate's own line", "eV": {"r²SCAN": -0.2, "RPBE": -0.21, "PBEsol": -0.22}, "initial-state_part_in_r²SCAN_eV": -0.39, "final-state_part_in_r²SCAN_eV": 0.19}], "in_r²SCAN": {"bader_charge_without_and_with_the_hole_e": [0.06, -0.07], "correction_for_the_hole's_images_already_included_eV": 0.0}}], "agreement_of_the_functionals": {"shifts_whose_sign_they_agree_on": 5, "shifts_whose_sign_they_disagree_on": 0, "other_shifts_within_0.1_eV_of_zero_in_one_or_more": 1, "their_mean_span": "0.12 eV, or 29% of the shifts' mean size"}, "clean_face's_top_atoms'_binding_energies_in_r²SCAN_eV": ["Rh bonded to 9 Rh, 0.0 Å deep: 306.79", "Rh bonded to 12 Rh, 2.2 Å deep: 307.41"], "structure": {"about": "In Å, with z along the outward normal. The atoms with lines are numbered, and the rest of the species and the slab's nearest atoms follow.", "cell_ang": [[10.714, 0.0, 0.0], [-5.357, 9.279, 0.0], [0.0, 0.0, 21.0]], "atoms": ["Ru1 0.00 0.00 0.00", "C2 -0.74 -7.46 0.38", "C3 1.16 -0.19 1.89", "Rh4 -1.37 -5.41 -1.64", "Rh5 -0.02 1.66 -1.79", "Rh6 1.34 -5.41 -1.74", "C -0.51 -5.12 0.35", "C 0.84 -5.70 0.29", "C 0.66 -7.16 0.35", "C -1.48 -6.18 0.37", "H -0.71 -4.12 0.70", "H 1.66 -5.22 0.82", "H 1.43 -7.83 0.70", "H -1.16 -8.38 0.77", "H -2.48 -6.09 0.76", "C 0.16 -1.20 1.88", "C -1.11 -0.57 1.85", "C -0.90 0.84 1.86", "C 0.51 1.08 1.89", "H 2.23 -0.36 1.90", "H 0.35 -2.27 1.86", "H -2.07 -1.06 1.81", "H -1.66 1.61 1.83", "H 0.98 2.04 1.88", "Rh -0.01 -7.77 -1.64", "Rh 1.43 -0.84 -1.79", "Rh -1.46 -0.84 -1.79", "Rh -1.36 3.87 -1.81", "Rh 1.31 3.88 -1.82", "Rh -1.36 2.30 -3.97", "Rh 1.34 2.30 -3.97", "Rh -2.67 1.53 -1.81", "Rh 2.68 -3.11 -1.81", "Rh 2.64 1.52 -1.81", "Rh -2.71 -3.10 -1.81", "Rh 2.65 -4.65 -3.96", "Rh 1.32 -6.96 -3.95", "Rh -0.01 -4.65 -3.95", "Rh -0.01 -3.08 -1.81", "Rh -0.01 -0.01 -3.96", "Rh -2.67 -4.66 -3.95", "Rh -1.35 -6.96 -3.95", "Rh 4.02 -0.80 -1.82", "Rh -4.04 -0.80 -1.81"]}, "run_times": ["the ground state of a slab in VASP, in PBEsol and then RPBE and then r²SCAN (85 atoms): 1,855 s on 16 vCPUs (Intel Xeon).", "a core hole of a slab in VASP, in PBEsol and then RPBE and then r²SCAN, 6 runs (85 atoms): 1,770 to 3,077 s each on 16 vCPUs (AMD EPYC, Intel Xeon)."]}